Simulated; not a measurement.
{"formula": "Sc4NiRh2Pt", "space_group": "R-3m", "property": "relaxed structure and formation energy", "method": {"name": "r²SCAN", "program": "dft", "known_error": "On magnetic metals in our tests, it missed measured formation enthalpies by 0.08 eV per atom and volumes by 2% on average. Its competing phases and elements may have used any of our builds. Put on one zero, their energies agreed within 0.13 meV per atom in nine of ten, but about one magnetic run in fifty ended in another state."}, "notes": ["A learned potential took the relaxation's first steps, and DFT finished it. No distortion of lower symmetry was looked for, except any that an order of spins or orbitals brings, so the crystal may be unstable against one.", "The values with spin–orbit coupling rest on a further run, with no atom moved and the spins started along c. All the others leave it out.", "The hull is built from a list of measured and predicted phases of these elements, in the same method. Most of those were relaxed by a learned potential and then loosely by DFT, which in a few left the potential's cell as it was.", "In our tests the cohesive energies of 22 transition metals missed by 0.4 eV per atom on average, and a compound carries its elements' errors in proportion.", "The states at the Fermi level are averaged over about 0.1 eV.", "A label such as Sc1 counts that element's sites, in the structure's order.", "The formation energy is relative to hcp Sc (ferromagnetic in r²SCAN, unlike the real metal; the moments lower that metal by about 40 meV per Sc atom), ferromagnetic fcc Ni, fcc Rh and fcc Pt.", "Our list of phases has no other structure of this formula, so none was compared."], "caution": "Some of these results are doubtful; see the notes after them.", "structure": {"cell": {"a": 4.548, "c": 22.3}, "sites": [["Sc", "6c", 0, 0, 0.1229], ["Sc", "6c", 0, 0, 0.3732], ["Ni", "3a", 0, 0, 0], ["Rh", "6c", 0, 0, 0.2506], ["Pt", "3b", 0, 0, 0.5]], "relaxed_in": "r²SCAN", "before_relaxation": {"source": "a calculated one from the Alexandria database", "space_group": "R-3m", "cell": {"a": 4.585, "c": 22.426}, "sites": [["Sc", "6c", 0, 0, 0.1231], ["Sc", "6c", 0, 0, 0.3733], ["Ni", "3a", 0, 0, 0], ["Rh", "6c", 0, 0, 0.2507], ["Pt", "3b", 0, 0, 0.5]]}}, "values": {"formation_energy_eV_per_atom": -0.967, "energy_above_hull_meV_per_atom": 28, "cohesive_energy_eV_per_atom": 5.63, "band_gap_eV": 0.0, "states_at_fermi_level_per_eV_per_atom": 0.47, "unenhanced_sommerfeld_coefficient_mJ_per_K2_per_mol_of_atoms": 1.11, "density_g_per_cm3": 7.97, "volume_Å3_per_atom": 16.65, "magnetic_order": "antiferromagnetic", "kind_of_order_is_decided_in_this_method": true, "net_moment_μB_per_formula_unit": 0.0, "formation_energy_with_spin_orbit_eV_per_atom": -0.96, "band_gap_with_spin_orbit_eV": 0.0, "states_at_fermi_level_with_spin_orbit_per_eV_per_atom": 0.47, "dimensions_of_bonding": 3, "is_polar": false, "nearest_neighbours_Å": {"Sc–Rh": 2.73, "Sc–Ni": 2.74, "Sc–Pt": 2.8}, "neighbours": {"Sc1": "1 Ni at 2.74 Å, 4 Rh (3 at 2.77 and 1 at 2.85 Å), 3 Pt at 2.80 Å and 6 Sc (3 at 3.21 and 3 at 3.27 Å)", "Sc2": "4 Rh (1 at 2.73 and 3 at 2.79 Å), 3 Ni at 2.77 Å, 1 Pt at 2.83 Å and 6 Sc (3 at 3.17 and 3 at 3.21 Å)", "Ni": "8 Sc (2 at 2.74 and 6 at 2.77 Å) and 6 Rh at 3.21 Å", "Rh": "8 Sc at 2.73 to 2.85 Å, 3 Ni at 3.21 Å and 3 Pt at 3.22 Å", "Pt": "8 Sc (6 at 2.80 and 2 at 2.83 Å) and 6 Rh at 3.22 Å"}, "lowest_mixture_of_other_formulas": [{"formula": "Sc4RhPt2", "space_group": "R-3m", "share_of_atoms": 0.438, "formation_energy_eV_per_atom": -1.144, "structure_is_from": "Alexandria"}, {"formula": "ScRh", "space_group": "Pm-3m", "share_of_atoms": 0.375, "formation_energy_eV_per_atom": -1.075, "structure_is_from": "the Materials Project"}, {"formula": "ScNi2", "space_group": "Fd-3m", "share_of_atoms": 0.188, "formation_energy_eV_per_atom": -0.488, "structure_is_from": "the Materials Project"}], "energy_above_that_mixture_meV_per_atom": 28}, "notes_on_the_results": {"notes": ["Only some starts reach its moments, and DFT often gives such a metal moments that the real one lacks, so this one's may not be real."]}, "run_times": {"relaxation_and_ground_state": ["The learned potential PET-OMat, first guess at the structure, which DFT may not use (8 atoms): 11 s on 4 vCPUs (AMD EPYC).", "r²SCAN single point, 8 runs: from 8 s (8 atoms, 256 k-points, light settings) to 29 s (16 atoms, 128 k-points, spin-polarised, light settings) on 4 vCPUs (AMD EPYC), summing to 2.0 min.", "r²SCAN single point, 4 runs (spin-polarised): from 11 s (16 atoms, 128 k-points, light settings) to 20 s (16 atoms, 432 k-points) on 16 vCPUs (AMD EPYC), summing to 63 s.", "r²SCAN relaxation, 2 runs (8 atoms, 256 k-points): 13 s (2 steps) and 18 s (4 steps) on 4 vCPUs (AMD EPYC).", "r²SCAN single point, 4 runs (spin-polarised): from 55 s (16 atoms, 128 k-points, light settings) to 4.4 min (16 atoms, 432 k-points) on 16 vCPUs (AMD EPYC), summing to 10 min.", "r²SCAN single point with band energies (16 atoms, 432 k-points, bands at 104 k-points, spin-polarised): 45 s on 16 vCPUs (AMD EPYC).", "r²SCAN single point with density of states (16 atoms, 100 k-points, 800-point k-mesh for the density of states, spin-polarised): 25 s on 16 vCPUs (AMD EPYC).", "r²SCAN+SOC single point with density of states (16 atoms, 100 k-points, 800-point k-mesh for the density of states): 69 s on 16 vCPUs (AMD EPYC).", "Together these used 3.8 vCPU-hours."]}}